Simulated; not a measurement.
{"formula": "CsKGeF6", "space_group": "P312", "property": "Bader charges", "method": {"name": "r²SCAN, with Bader's analysis of the density", "program": "our DFT code", "known_error": "In our tests on over 100 crystals, our DFT code's and VASP's mean charges of an element differed by 0.01 e in the median, and by about 0.3 e at most, in perchlorates, where our DFT code's match a calculation with all the electrons."}, "notes": ["A Bader charge is not an oxidation state: in a salt it's usually smaller, and in an alloy it also counts how the atoms share the space.", "Our own script averages the atoms' charges, and gives any maximum of the density on a bond between two like atoms of a non-metal or metalloid to those atoms.", "The remaining notes are on the crystal's structure and ground state.", "The gap of a halide in r²SCAN is typically 25 to 35% too narrow, by our tests."], "values": {"mean_charges_e": {"Cs": 0.96, "K": 0.91, "Ge": 2.79, "F": -0.78}, "mean_basin_volumes_Å3": {"Cs": 38.4, "K": 19.9, "Ge": 5.5, "F": 16.8}}, "structure": {"cell": {"a": 6.188, "c": 5.733}, "sites": [["Cs", "1a", 0, 0, 0], ["K", "1d", "1/3", "2/3", 0.5], ["Ge", "1f", "2/3", "1/3", 0.5], ["F", "6l", 0.4284, 0.0928, 0.6808]], "relaxed_in": "r²SCAN", "starting_structure": "a calculated one from the Alexandria database"}, "ground_state": {"method": "r²SCAN", "program": "our DFT code", "energy_above_hull_meV_per_atom": 52, "magnetic_order": "none"}, "notes_on_the_results": {"notes": ["The basins leave out 13% of the cell, where the density is under 0.001 electrons per bohr³."]}, "run_times": {"this_property": ["Our DFT code, r²SCAN single point with Bader charges (9 atoms, 252 k-points): 21 s on 4 vCPUs (Intel Xeon)."]}}